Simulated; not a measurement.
{"formula": "Ba5In2", "space_group": "C2/c", "property": "electric field gradients and quadrupole couplings", "method": {"name": "r²SCAN", "program": "dft", "known_error": "In our tests on 74 crystals, 83 quadrupole couplings of various elements lay typically 10% from the measured ones, and within 25% four times in five, though small ones can be far off."}, "notes": ["The gradients are for atoms at rest. Vzz is the tensor's principal value of largest size. A coupling is the size of eQVzz/h, for the isotope's tabulated quadrupole moment Q (Stone, IAEA, INDC(NDS)-0833, 2021). A site's number counts its element's sites in the structure's order.", "Spin–orbit coupling is left out, which can move the gradients at and beside In. In our tests it moved some heavy elements' by next to nothing, and Bi's in Bi₂Se₃ by over half."], "caution": "Some of these results are doubtful; see the notes after them.", "structure": {"cell": {"a": 19.403, "b": 8.439, "c": 8.338, "beta": 93.66}, "sites": [["Ba", "4e", 0, 0.0303, 0.25], ["Ba", "8f", 0.0864, 0.364, 0.9594], ["Ba", "8f", 0.226, 0.0451, 0.2888], ["In", "8f", 0.1102, 0.2338, 0.5397]], "relaxed_in": "r²SCAN", "starting_structure": "a calculated one from the Alexandria database"}, "values": {"sites": {"Ba1": {"Vzz_1e21_V_per_m2": -2.73, "asymmetry": 0.31, "isotope": "137Ba", "quadrupole_coupling_size_MHz": 15.6, "highest_NQR_line_MHz": 7.91}, "Ba2": {"Vzz_1e21_V_per_m2": -4.62, "asymmetry": 0.75, "isotope": "137Ba", "quadrupole_coupling_size_MHz": 26.4, "highest_NQR_line_MHz": 14.4}, "Ba3": {"Vzz_1e21_V_per_m2": -9.12, "asymmetry": 0.95, "isotope": "137Ba", "quadrupole_coupling_size_MHz": 52.1, "highest_NQR_line_MHz": 29.7}, "In": {"Vzz_1e21_V_per_m2": 3.44, "asymmetry": 0.84, "Vzz_axis": "at 39° to its shortest bond (to Ba)", "isotope": "115In", "quadrupole_coupling_size_MHz": 64.2, "highest_NQR_line_MHz": 10.1}}}, "ground_state": {"method": "r²SCAN", "program": "dft", "energy_above_hull_meV_per_atom": 35, "magnetic_order": "none", "kind_of_order_is_decided_in_this_method": false}, "notes_on_the_results": {"notes": ["By Löwdin's projections, In's p orbital along the axis of Vzz holds 0.81 electrons, and the two across it 0.82 each on average. These counts move charge from anions to cations, so they compare only between sites with like neighbours, and to about 0.03 electron. In our tests an imbalance of under 0.2 electron followed the gradient poorly.", "At Ba1, Ba2 and Ba3, a coarser mesh of k-points may change the gradient by up to a quarter, or by 0.04 × 10²¹ V/m² where it is small.", "Where the asymmetry is near 1, Vzz's sign and axis say little.", "The remaining notes are on the crystal's structure and ground state.", "Another structure of this formula, one built by analogy in space group Ibam, lies 27 meV per atom below the crystal.", "No moments are counted, by the atomic spheres and the net moment, but the run that gives the ground state's energy is spin-polarised, which the real crystal may not be. Its spin density's absolute value adds up to 0.12 μB per atom. Other results here may be for a state without spin. A rougher run with a net moment of 2 μB held in the primitive cell lay 8.3 meV per atom lower, so a state with moments probably lies lower."]}, "run_times": {"this_property": ["r²SCAN single point with electric field gradients, 2 runs (28 atoms): 26 s (40 k-points) and 28 s (72 k-points) on 16 vCPUs (AMD EPYC).", "r²SCAN single point (28 atoms, 60 k-points, spin-polarised): 4.5 min on 16 vCPUs (AMD EPYC).", "Together these used 87 vCPU-minutes."]}}